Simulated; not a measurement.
{"formula": "ZnHfN2", "space_group": "P3m1", "property": "Bader charges", "method": {"name": "r²SCAN, with Bader's analysis of the density", "program": "our DFT code", "known_error": "In our tests on over 100 crystals, our DFT code's and VASP's mean charges of an element differed by 0.01 e in the median, and by about 0.3 e at most, in perchlorates, where our DFT code's match a calculation with all the electrons."}, "notes": ["A Bader charge is not an oxidation state: in a salt it's usually smaller, and in an alloy it also counts how the atoms share the space.", "Our own script averages the atoms' charges, and gives any maximum of the density on a bond between two like atoms of a non-metal or metalloid to those atoms.", "The values leave out spin–orbit coupling.", "The remaining notes are on the crystal's structure and ground state.", "The gap in r²SCAN is typically 20 to 30% too narrow, by our tests."], "caution": "The crystal's structure or ground state is in some doubt; see the notes after the results.", "values": {"mean_charges_e": {"Zn": 1.08, "Hf": 2.43, "N": -1.75}, "mean_basin_volumes_Å3": {"Zn": 11.0, "Hf": 10.3, "N": 13.4}}, "structure": {"cell": {"a": 3.246, "c": 5.281}, "sites": [["Zn", "1a", 0, 0, 0], ["Hf", "1b", "1/3", "2/3", 0.4493], ["N", "1a", 0, 0, 0.6345], ["N", "1c", "2/3", "1/3", 0.1946]], "relaxed_in": "r²SCAN", "starting_structure": "a calculated one from the Materials Project"}, "ground_state": {"method": "r²SCAN", "program": "our DFT code", "energy_above_hull_meV_per_atom": 0, "magnetic_order": "none"}, "notes_on_the_results": {"notes": ["The remaining notes are on the crystal's structure and ground state.", "Learned potentials relaxed some other structures of this formula and put them higher, and DFT didn't calculate them, so one may still be lower."]}, "run_times": {"this_property": ["Our DFT code, r²SCAN single point with Bader charges (4 atoms, 972 k-points): 6 s on 4 vCPUs (AMD EPYC)."]}}